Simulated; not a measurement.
{"formula": "Y4CoGa3", "space_group": "Pmm2", "property": "electric field gradients and quadrupole couplings", "method": {"name": "r²SCAN", "program": "dft", "known_error": "In our tests on 74 crystals, none a known magnet or with a U, 83 quadrupole couplings lay typically 10% from the measured ones, but small ones can be far off, and in four salts with nearly degenerate d orbitals Fe's Mössbauer splittings were mostly 1.6 to 3 times too large."}, "notes": ["The gradients are for atoms at rest. Vzz is the tensor's principal value of largest size. A coupling is the size of eQVzz/h, for the isotope's tabulated quadrupole moment Q (Stone, IAEA, INDC(NDS)-0833, 2021). A site's number counts its element's sites in the structure's order.", "The gradients are those of the magnetic state, whose order, uneven filling of the orbitals or slight distortion can give a site a gradient or an asymmetry that the structure's symmetry forbids. Where it makes a site's atoms differ, the largest is given. An NQR line leaves out the hyperfine field of that order, which would split it.", "The remaining notes are on the crystal's structure and ground state.", "r²SCAN puts the magnetic metals Cr, Fe and Co too low in energy beside many of their compounds, so one that has been made can seem unstable, most of all where that element is among its competing phases.", "r²SCAN can give a metal moments that are too large, or that the real one lacks, and can choose the wrong order."], "caution": "Some of these results are doubtful; see the notes after them.", "structure": {"cell": {"a": 4.121, "b": 4.157, "c": 10.808}, "sites": [["Y", "1a", 0, 0, 0], ["Y", "1b", 0, 0.5, 0.2944], ["Y", "1c", 0.5, 0, 0.5168], ["Y", "1d", 0.5, 0.5, 0.7908], ["Co", "1a", 0, 0, 0.7145], ["Ga", "1b", 0, 0.5, 0.5828], ["Ga", "1c", 0.5, 0, 0.2242], ["Ga", "1d", 0.5, 0.5, 0.0795]], "relaxed_in": "r²SCAN", "starting_structure": "a calculated one from the Alexandria database"}, "values": {"sites": {"Y1": {"Vzz_1e21_V_per_m2": 1.29, "asymmetry": 0.77}, "Y2": {"Vzz_1e21_V_per_m2": -0.72, "asymmetry": 0.91}, "Y3": {"Vzz_1e21_V_per_m2": 1.29, "asymmetry": 0.77}, "Y4": {"Vzz_1e21_V_per_m2": -0.78, "asymmetry": 0.06}, "Co": {"Vzz_1e21_V_per_m2": 4.39, "asymmetry": 0.04, "isotope": "59Co", "quadrupole_coupling_size_MHz": 44.6, "highest_NQR_line_MHz": 9.55}, "Ga1": {"Vzz_1e21_V_per_m2": 4.29, "asymmetry": 0.87, "Vzz_axis": "along a", "isotope": "69Ga", "quadrupole_coupling_size_MHz": 17.7, "highest_NQR_line_MHz": 9.92}, "Ga2": {"Vzz_1e21_V_per_m2": 1.2, "asymmetry": 0.59, "Vzz_axis": "along b", "isotope": "69Ga", "quadrupole_coupling_size_MHz": 4.94, "highest_NQR_line_MHz": 2.61}, "Ga3": {"Vzz_1e21_V_per_m2": 2.43, "asymmetry": 0.11, "Vzz_axis": "along b", "isotope": "69Ga", "quadrupole_coupling_size_MHz": 10.1, "highest_NQR_line_MHz": 5.04}}}, "ground_state": {"method": "r²SCAN", "program": "dft", "energy_above_hull_meV_per_atom": 69, "magnetic_order": "ferromagnetic"}, "notes_on_the_results": {"notes": ["By Löwdin's projections, Ga1's p orbital along the axis of Vzz holds 0.87 electrons, and the two across it 0.96 each on average; Ga2's p orbital along the axis of Vzz holds 0.77 electrons, and the two across it 0.90 each on average; Ga3's p orbital along the axis of Vzz holds 0.76 electrons, and the two across it 0.90 each on average. These counts move charge from anions to cations, so they compare only between sites with like neighbours, and to about 0.03 electron. In our tests an imbalance of under 0.2 electron followed the gradient poorly.", "At Y1, Y2, Y3, Y4 and Co, a coarser mesh of k-points may change the gradient by up to a quarter, or by 0.04 × 10²¹ V/m² where it is small.", "Where the asymmetry is near 1, Vzz's sign and axis say little."]}, "run_times": {"this_property": ["r²SCAN single point with electric field gradients, 2 runs (8 atoms, spin-polarised): 66 s (968 k-points) and 3.4 min (2,250 k-points) on 16 vCPUs (AMD EPYC).", "r²SCAN single point (8 atoms, 480 k-points, spin-polarised): 58 s on 16 vCPUs (AMD EPYC).", "Together these used 87 vCPU-minutes."]}}